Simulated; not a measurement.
{"subject": "A step of wet etching: the Si–N bond of Si(NH₂)F₂–N(SiH₃)₂, attacked in water by water, helped by H₃PO₄, with 3 further water molecules", "context": "The cluster is a free molecule that stands for one site of silicon nitride, with no lattice to hold it. The etchant is met in hot phosphoric acid. Clusters and etchants are crossed systematically, so this needn't be a workable etch, and one step's rate isn't a film's etch rate.", "cluster_smiles": "N[Si:1](F)(F)[N:2]([SiH3])[SiH3]", "etchant_smiles": "[OH2:3].OP(O)(O)=O", "numbered_atoms": "1 is the centre, 2 leaves it, and 3 or an atom like it attacks. Protons on N, O, S and halogens are free to move, so the names are of the starting forms.", "total_charge": 0, "method": {"search": "A learned potential (OrbMol-v2), with a correction for the solvent that we fitted to DFT, searched at random for the complexes, intermediates and saddles, with protons passing directly or by way of the other molecules. It kept only paths on which the named etchant breaks the named bond, though a water may bind the centre too, and which leave the cluster's other bonds whole. So an attack by another of the molecules, on another bond or on a capping group may be faster. Most of that search ran on a quicker network that we taught to copy the potential, which then refined the lowest. All structures are closed shells, so no path by way of radicals, or of the solid's own electrons and holes, was searched.", "structures_and_vibrations": "B3LYP-D4 in PySCF, in a C-PCM continuum of water with SMD's radii (but at least 2 Å for metals), then converged the lowest candidates, followed each saddle downhill to both its ends by relaxations in short steps, and gave the vibrations, by differences of its forces. Its basis is def2-SVP on H to F, and def2-TZVP on heavier atoms without the main groups' f functions, with diffuse functions on N, chalcogens and halogens. Every structure, vibration and energy here is from DFT or beyond. ", "energies": "Final energies are single points by PySCF, in the def2-TZVPD basis with density fitting, in SMD's continuum of water at 25 °C, with SMD18's radii for Br and I and at least 2 Å for each metal. Elements past Kr have def2's scalar-relativistic core potentials, and there is no other relativity, no spin–orbit coupling and no counterpoise correction. The second continuum is C-PCM, with 1.2 times the van der Waals radii (1.32 Å for H, and at least 2.4 Å for metals) and no surface tensions. The values in a vacuum are on the same structures. There most ions with two or more negative charges don't bind their last electrons, which only the basis holds in. CCSD(T) is a composite estimate of its basis limit in a vacuum, with ωB97M-V's solvation energy added: Hartree–Fock in quadruple zeta, MP2's correlation extrapolated from triple and quadruple zeta (both by PySCF), and Psi4's DLPNO-CCSD(T) less its local MP2 in triple zeta, with its normal cut-offs, but for a tight one on pairs and looser ones on triples. The bases are jun-cc-pV(n+d)Z for H, B to F and Al to Cl, cc-pwCVnZ for the d block, and aug-cc-pwCVnZ less its highest diffuse shell for the heavier p block, with core potentials from Cu on. The d block's outer cores and the heavier p block's d shells are correlated, and other cores are frozen. On 14 small reactions of ours, the local approximation was 0.014 eV (0.6% of their mean size) from canonical CCSD(T) on average, and at most 0.04 eV (3%), and bound every complex a little too weakly.", "charges_and_bond_orders": "Charges, Wiberg's bond orders (both in intrinsic atomic orbitals) and frontier levels are ωB97M-V's in SMD. Atoms are numbered by their lines in that point's own structure, and angles are in degrees.", "free_energies": "A free energy adds to each method's energy the zero-point and thermal terms of a rigid rotor and harmonic oscillator, with Grimme's free-rotor entropy for soft modes, at 1 mol/L. Each state is the lowest arrangement that was found for it, with no symmetry number or entropy of conformers, so values are for one bond. Changes of conformer and of hydrogen bonds, the moves of protons away from an intermediate's centre or within the reactants' and products' complexes, and a metal's uptake of water are all taken to be fast.", "barriers_and_rates": "The barrier is the largest rise in free energy along the path, from the separate reactants, their complex, or any intermediate that is reached before that rise's top. B3LYP-D4, with estimated thermal terms, judges which minima off the path are so reached. But where such a minimum seemed deep enough to raise the barrier, and its way in lay within about 30 kJ/mol of that top, ωB97M-V at 25 °C settles it for all methods. Every method's barrier is along the path that is lowest by ωB97M-V, which needn't be its own lowest. Rates are Eyring's, with no tunnelling or recrossing. The continuum is that of pure water at 25 °C at every temperature, which is a rough stand-in for a hot or concentrated bath, and its own entropy is counted in the energy. Bringing molecules together costs a gas's entropy here, so a barrier from the separate reactants probably grows too fast with temperature, by roughly 15 kJ/mol in 100 K, and these rates give no reliable activation energy. One sort of minimum off the path doesn't count towards the barrier: one with another of the molecules on its centre, if breaking the named bond from there was found to be clearly easier than returning to the path."}, "known_errors": "These calculations missed their check against measurements, in every method. On 31 measured rates of molecules in water, ωB97M-V's barriers are 13 kJ/mol (17%) off on average, which is over a hundredfold in rate. It orders 49 of 53 clearly different pairs of molecules' rates rightly, but its differences are about as far off as the measured ones are large. Against 19 etch rates of Si, Ge and their compounds, each taken as one site's barrier, it's 27 kJ/mol (30%) off, and orders only 16 of 21 clear pairs rightly, so it doesn't predict selectivities. Its 22 activation energies are 30 kJ/mol (51%) too low on average. No molecule tested an oxidation, fluoride's attack on Si, or any bond of Si or Ge but Si–O, and nothing tested HfO₂, ZrO₂, a low-k film or any III–V compound but AlN. For Si–N bonds, ωB97M-V's barriers are 38 kJ/mol (40%) too low on average against six etch rates of silicon nitride, and they wrongly make it faster than silica in dilute HF. Water's own path also runs in such a bath, so a barrier above water's doesn't mean that this etchant slows the step. In our own tests, three new searches in place of the one, with an earlier and less thorough way of following them up, moved 102 barriers by 4 kJ/mol (6%) on average, 13 of them by over 10, and by at most 26. Converging and vibrating the structures again in a triple-zeta basis on every atom moved 21 smaller cases' barriers by 1.2 kJ/mol (1.4%) on average, and by at most 4. The forces leave out the grid's response. Adding it, on a finer grid, moved 34 structures' free energies by 0.3 kJ/mol on average (0.4% of a typical barrier), and by at most 3.", "separate_reactants": {"about": "The zero of every level is the cluster alone at 1 mol/L, and the etchant together with its waters at 1 mol/L, each in the continuum.", "cluster": {"centre": "Si2", "centre's_charge": 1.95, "centre's_neighbours": [{"atoms": "Si2–N5", "group": "N(Si)(Si), which leaves", "length_ang": 1.698, "bond_order": 0.79, "charge": -1.35, "hydrogen_bonds_accepted": 0}, {"atoms": "Si2–N1", "group": "NH₂", "length_ang": 1.677, "bond_order": 0.87, "charge": -1.05, "hydrogen_bonds_accepted": 0, "angle_from_the_leaving_atom": 112}, {"atoms": "Si2–F3", "group": "F", "length_ang": 1.615, "bond_order": 0.62, "charge": -0.58, "hydrogen_bonds_accepted": 0, "angle_from_the_leaving_atom": 108}, {"atoms": "Si2–F4", "group": "F", "length_ang": 1.611, "bond_order": 0.63, "charge": -0.58, "hydrogen_bonds_accepted": 0, "angle_from_the_leaving_atom": 113}], "highest_filled_eV": -10.214, "lowest_empty_eV": 0.811}, "etchant_with_its_waters": {"molecules": "H₃PO₄ + 4 H₂O", "highest_filled_eV": -11.133}}, "mechanism": "associative: the centre takes a new group, and the bond breaks afterwards", "lowest_path_found": [{"point": "saddle 1", "what": "Between the two ends of its descents, Si2–O13 forms.", "unstable_mode_per_cm": "67i", "that_mode_mostly_changes": ["Si2–O13"], "free_energy_at_25_C_kJ_per_mol": {"ωB97M-V": 32.6, "PBE0-D3(BJ)": 34.7, "r²SCAN-D4": 32.0, "LC-ωPBE-D3(BJ)": 32.6, "ωB97M-V in C-PCM": 36.5}, "energy_without_thermal_terms_by_ωB97M-V_kJ_per_mol": -25.3, "centre": "Si2", "centre's_charge": 1.91, "centre's_neighbours": [{"atoms": "Si2–N5", "group": "N(Si)(Si), which leaves", "length_ang": 1.707, "bond_order": 0.77, "charge": -1.34, "hydrogen_bonds_accepted": 0}, {"atoms": "Si2–N1", "group": "NH₂", "length_ang": 1.705, "bond_order": 0.82, "charge": -1.01, "hydrogen_bonds_accepted": 1, "angle_from_the_leaving_atom": 124}, {"atoms": "Si2–F3", "group": "F", "length_ang": 1.638, "bond_order": 0.58, "charge": -0.6, "hydrogen_bonds_accepted": 0, "angle_from_the_leaving_atom": 103}, {"atoms": "Si2–F4", "group": "F", "length_ang": 1.615, "bond_order": 0.62, "charge": -0.58, "hydrogen_bonds_accepted": 0, "angle_from_the_leaving_atom": 113}, {"atoms": "Si2–O13", "group": "O(P)", "length_ang": 2.481, "bond_order": 0.13, "charge": -1.02, "hydrogen_bonds_accepted": 0, "angle_from_the_leaving_atom": 81}], "other_imaginary_modes_counted_as_real_per_cm": ["22i"]}, {"point": "intermediate 1", "what": "an adduct", "molecules": "Si₃H₁₀PN₂O₄F₂⁻ + H₃O⁺ + 3 H₂O", "free_energy_at_25_C_kJ_per_mol": {"ωB97M-V": 11.6, "PBE0-D3(BJ)": 5.8, "r²SCAN-D4": -0.8, "LC-ωPBE-D3(BJ)": 7.3, "ωB97M-V in C-PCM": 12.7}, "energy_without_thermal_terms_by_ωB97M-V_kJ_per_mol": -58.8, "centre": "Si2", "centre's_charge": 1.87, "centre's_neighbours": [{"atoms": "Si2–N5", "group": "N(Si)(Si), which leaves", "length_ang": 1.738, "bond_order": 0.75, "charge": -1.31, "hydrogen_bonds_accepted": 0}, {"atoms": "Si2–N1", "group": "NH₂", "length_ang": 1.762, "bond_order": 0.7, "charge": -0.96, "hydrogen_bonds_accepted": 1, "angle_from_the_leaving_atom": 127}, {"atoms": "Si2–F3", "group": "F", "length_ang": 1.734, "bond_order": 0.46, "charge": -0.62, "hydrogen_bonds_accepted": 0, "angle_from_the_leaving_atom": 92}, {"atoms": "Si2–F4", "group": "F", "length_ang": 1.731, "bond_order": 0.45, "charge": -0.6, "hydrogen_bonds_accepted": 1, "angle_from_the_leaving_atom": 92}, {"atoms": "Si2–O13", "group": "O(P)", "length_ang": 1.708, "bond_order": 0.6, "charge": -0.96, "hydrogen_bonds_accepted": 0, "angle_from_the_leaving_atom": 118}]}, {"point": "saddle 2", "what": "Between the two ends of its descents, H31 moves from O16 to N1.", "unstable_mode_per_cm": "170i", "that_mode_mostly_changes": ["N1–H31", "O16–H31"], "free_energy_at_25_C_kJ_per_mol": {"ωB97M-V": 10.8, "PBE0-D3(BJ)": 4.6, "r²SCAN-D4": -2.3, "LC-ωPBE-D3(BJ)": 6.1, "ωB97M-V in C-PCM": 11.7}, "energy_without_thermal_terms_by_ωB97M-V_kJ_per_mol": -58.8, "note": "By ωB97M-V, with the thermal terms, it lies under a neighbouring minimum, and so is no barrier from that side.", "centre": "Si2", "centre's_charge": 1.87, "centre's_neighbours": [{"atoms": "Si2–N5", "group": "N(Si)(Si), which leaves", "length_ang": 1.737, "bond_order": 0.76, "charge": -1.31, "hydrogen_bonds_accepted": 0}, {"atoms": "Si2–N1", "group": "NH₂", "length_ang": 1.767, "bond_order": 0.69, "charge": -0.95, "hydrogen_bonds_accepted": 1, "angle_from_the_leaving_atom": 127}, {"atoms": "Si2–F3", "group": "F", "length_ang": 1.731, "bond_order": 0.46, "charge": -0.62, "hydrogen_bonds_accepted": 0, "angle_from_the_leaving_atom": 92}, {"atoms": "Si2–F4", "group": "F", "length_ang": 1.73, "bond_order": 0.46, "charge": -0.6, "hydrogen_bonds_accepted": 1, "angle_from_the_leaving_atom": 92}, {"atoms": "Si2–O13", "group": "O(P)", "length_ang": 1.706, "bond_order": 0.6, "charge": -0.96, "hydrogen_bonds_accepted": 0, "angle_from_the_leaving_atom": 118}], "other_changing_bonds": [{"atoms": "N1–H31", "length_ang": 1.461, "bond_order": 0.29}, {"atoms": "O16–H31", "length_ang": 1.106, "bond_order": 0.54}]}, {"point": "intermediate 2", "what": "an adduct", "molecules": "Si₃H₁₁PN₂O₄F₂ + 4 H₂O", "free_energy_at_25_C_kJ_per_mol": {"ωB97M-V": -15.7, "PBE0-D3(BJ)": -17.1, "r²SCAN-D4": -20.7, "LC-ωPBE-D3(BJ)": -19.3, "ωB97M-V in C-PCM": -10.4}, "energy_without_thermal_terms_by_ωB97M-V_kJ_per_mol": -93.8, "centre": "Si2", "centre's_charge": 1.9, "centre's_neighbours": [{"atoms": "Si2–N5", "group": "N(Si)(Si), which leaves", "length_ang": 1.722, "bond_order": 0.8, "charge": -1.31, "hydrogen_bonds_accepted": 0}, {"atoms": "Si2–N1", "group": "NH₃", "length_ang": 1.859, "bond_order": 0.54, "charge": -0.79, "hydrogen_bonds_accepted": 0, "angle_from_the_leaving_atom": 122}, {"atoms": "Si2–F3", "group": "F", "length_ang": 1.713, "bond_order": 0.48, "charge": -0.6, "hydrogen_bonds_accepted": 1, "angle_from_the_leaving_atom": 93}, {"atoms": "Si2–F4", "group": "F", "length_ang": 1.717, "bond_order": 0.48, "charge": -0.6, "hydrogen_bonds_accepted": 1, "angle_from_the_leaving_atom": 93}, {"atoms": "Si2–O13", "group": "O(P)", "length_ang": 1.671, "bond_order": 0.66, "charge": -0.96, "hydrogen_bonds_accepted": 0, "angle_from_the_leaving_atom": 122}]}, {"point": "saddle 3", "what": "Between the two ends of its descents, Si2–O15 forms.", "unstable_mode_per_cm": "86i", "that_mode_mostly_changes": ["Si2–O15"], "free_energy_at_25_C_kJ_per_mol": {"ωB97M-V": -0.9, "PBE0-D3(BJ)": 7.7, "r²SCAN-D4": 3.2, "LC-ωPBE-D3(BJ)": -2.7, "ωB97M-V in C-PCM": 9.6}, "energy_without_thermal_terms_by_ωB97M-V_kJ_per_mol": -73.6, "centre": "Si2", "centre's_charge": 1.89, "centre's_neighbours": [{"atoms": "Si2–N5", "group": "N(Si)(Si), which leaves", "length_ang": 1.749, "bond_order": 0.74, "charge": -1.31, "hydrogen_bonds_accepted": 0}, {"atoms": "Si2–N1", "group": "NH₃", "length_ang": 1.86, "bond_order": 0.52, "charge": -0.78, "hydrogen_bonds_accepted": 0, "angle_from_the_leaving_atom": 108}, {"atoms": "Si2–F3", "group": "F", "length_ang": 1.652, "bond_order": 0.59, "charge": -0.59, "hydrogen_bonds_accepted": 0, "angle_from_the_leaving_atom": 152}, {"atoms": "Si2–F4", "group": "F", "length_ang": 1.69, "bond_order": 0.52, "charge": -0.61, "hydrogen_bonds_accepted": 0, "angle_from_the_leaving_atom": 91}, {"atoms": "Si2–O13", "group": "O(P)", "length_ang": 1.759, "bond_order": 0.52, "charge": -0.97, "hydrogen_bonds_accepted": 0, "angle_from_the_leaving_atom": 90}, {"atoms": "Si2–O15", "group": "OH₂", "length_ang": 2.826, "bond_order": 0.08, "charge": -0.78, "hydrogen_bonds_accepted": 0, "angle_from_the_leaving_atom": 81}], "other_imaginary_modes_counted_as_real_per_cm": ["14i"]}, {"point": "intermediate 3", "what": "an adduct", "molecules": "Si₃H₁₃PN₂O₅F₂ + 3 H₂O", "free_energy_at_25_C_kJ_per_mol": {"ωB97M-V": -29.3, "PBE0-D3(BJ)": -20.9, "r²SCAN-D4": -27.3, "LC-ωPBE-D3(BJ)": -33.3, "ωB97M-V in C-PCM": -17.9}, "energy_without_thermal_terms_by_ωB97M-V_kJ_per_mol": -116.0, "centre": "Si2", "centre's_charge": 1.85, "centre's_neighbours": [{"atoms": "Si2–N5", "group": "N(Si)(Si), which leaves", "length_ang": 1.805, "bond_order": 0.62, "charge": -1.33, "hydrogen_bonds_accepted": 0}, {"atoms": "Si2–N1", "group": "NH₃", "length_ang": 1.94, "bond_order": 0.46, "charge": -0.75, "hydrogen_bonds_accepted": 0, "angle_from_the_leaving_atom": 93}, {"atoms": "Si2–F3", "group": "F", "length_ang": 1.7, "bond_order": 0.5, "charge": -0.62, "hydrogen_bonds_accepted": 0, "angle_from_the_leaving_atom": 91}, {"atoms": "Si2–F4", "group": "F", "length_ang": 1.691, "bond_order": 0.52, "charge": -0.64, "hydrogen_bonds_accepted": 0, "angle_from_the_leaving_atom": 178}, {"atoms": "Si2–O8", "group": "OH₂", "length_ang": 1.879, "bond_order": 0.42, "charge": -0.68, "hydrogen_bonds_accepted": 0, "angle_from_the_leaving_atom": 92}, {"atoms": "Si2–O13", "group": "O(P)", "length_ang": 1.773, "bond_order": 0.49, "charge": -0.97, "hydrogen_bonds_accepted": 0, "angle_from_the_leaving_atom": 90}]}, {"point": "saddle 4", "what": "Between the two ends of its descents, Si2–O13 breaks and H28 moves from O8 to O11.", "unstable_mode_per_cm": "80i", "that_mode_mostly_changes": ["Si2–O13"], "free_energy_at_25_C_kJ_per_mol": {"ωB97M-V": -0.9, "PBE0-D3(BJ)": 4.0, "r²SCAN-D4": -5.8, "LC-ωPBE-D3(BJ)": -2.3, "ωB97M-V in C-PCM": -0.6}, "energy_without_thermal_terms_by_ωB97M-V_kJ_per_mol": -73.5, "centre": "Si2", "centre's_charge": 1.86, "centre's_neighbours": [{"atoms": "Si2–N5", "group": "N(Si)(Si), which leaves", "length_ang": 1.767, "bond_order": 0.66, "charge": -1.34, "hydrogen_bonds_accepted": 0}, {"atoms": "Si2–N1", "group": "NH₃", "length_ang": 1.918, "bond_order": 0.48, "charge": -0.75, "hydrogen_bonds_accepted": 0, "angle_from_the_leaving_atom": 97}, {"atoms": "Si2–F3", "group": "F", "length_ang": 1.675, "bond_order": 0.53, "charge": -0.61, "hydrogen_bonds_accepted": 0, "angle_from_the_leaving_atom": 98}, {"atoms": "Si2–F4", "group": "F", "length_ang": 1.69, "bond_order": 0.5, "charge": -0.59, "hydrogen_bonds_accepted": 1, "angle_from_the_leaving_atom": 97}, {"atoms": "Si2–O8", "group": "OH", "length_ang": 1.724, "bond_order": 0.62, "charge": -0.85, "hydrogen_bonds_accepted": 1, "angle_from_the_leaving_atom": 104}, {"atoms": "Si2–O13", "group": "O(P)", "length_ang": 2.355, "bond_order": 0.2, "charge": -1.01, "hydrogen_bonds_accepted": 0, "angle_from_the_leaving_atom": 172}], "other_changing_bonds": [{"atoms": "O8–H28", "length_ang": 1.528, "bond_order": 0.18}, {"atoms": "O11–H28", "length_ang": 1.03, "bond_order": 0.64}], "other_imaginary_modes_counted_as_real_per_cm": ["10i"]}, {"point": "intermediate 4", "what": "an adduct", "molecules": "Si₃H₁₀N₂OF₂ + H₃PO₄ + 3 H₂O", "free_energy_at_25_C_kJ_per_mol": {"ωB97M-V": -21.4, "PBE0-D3(BJ)": -22.7, "r²SCAN-D4": -27.5, "LC-ωPBE-D3(BJ)": -24.8, "ωB97M-V in C-PCM": -20.0}, "energy_without_thermal_terms_by_ωB97M-V_kJ_per_mol": -91.4, "centre": "Si2", "centre's_charge": 1.9, "centre's_neighbours": [{"atoms": "Si2–N5", "group": "N(Si)(Si), which leaves", "length_ang": 1.729, "bond_order": 0.78, "charge": -1.32, "hydrogen_bonds_accepted": 0}, {"atoms": "Si2–N1", "group": "NH₃", "length_ang": 1.857, "bond_order": 0.53, "charge": -0.79, "hydrogen_bonds_accepted": 0, "angle_from_the_leaving_atom": 119}, {"atoms": "Si2–F3", "group": "F", "length_ang": 1.703, "bond_order": 0.5, "charge": -0.62, "hydrogen_bonds_accepted": 0, "angle_from_the_leaving_atom": 93}, {"atoms": "Si2–F4", "group": "F", "length_ang": 1.721, "bond_order": 0.46, "charge": -0.6, "hydrogen_bonds_accepted": 1, "angle_from_the_leaving_atom": 92}, {"atoms": "Si2–O8", "group": "OH", "length_ang": 1.68, "bond_order": 0.69, "charge": -0.84, "hydrogen_bonds_accepted": 1, "angle_from_the_leaving_atom": 126}], "imaginary_modes_counted_as_real_per_cm": ["6i"]}, {"point": "saddle 5", "what": "Between the two ends of its descents, H33 moves from O12 to N5.", "unstable_mode_per_cm": "986i", "that_mode_mostly_changes": ["N5–H33", "O12–H33"], "free_energy_at_25_C_kJ_per_mol": {"ωB97M-V": 21.6, "PBE0-D3(BJ)": 14.0, "r²SCAN-D4": 7.7, "LC-ωPBE-D3(BJ)": 11.0, "ωB97M-V in C-PCM": 34.7}, "energy_without_thermal_terms_by_ωB97M-V_kJ_per_mol": -52.3, "centre": "Si2", "centre's_charge": 1.91, "centre's_neighbours": [{"atoms": "Si2–N5", "group": "NH(Si)(Si), which leaves", "length_ang": 1.809, "bond_order": 0.61, "charge": -1.22, "hydrogen_bonds_accepted": 0}, {"atoms": "Si2–N1", "group": "NH₃", "length_ang": 1.967, "bond_order": 0.45, "charge": -0.76, "hydrogen_bonds_accepted": 0, "angle_from_the_leaving_atom": 92}, {"atoms": "Si2–F3", "group": "F", "length_ang": 1.682, "bond_order": 0.53, "charge": -0.61, "hydrogen_bonds_accepted": 0, "angle_from_the_leaving_atom": 93}, {"atoms": "Si2–F4", "group": "F", "length_ang": 1.632, "bond_order": 0.61, "charge": -0.58, "hydrogen_bonds_accepted": 0, "angle_from_the_leaving_atom": 118}, {"atoms": "Si2–O14", "group": "OH", "length_ang": 1.646, "bond_order": 0.75, "charge": -0.89, "hydrogen_bonds_accepted": 1, "angle_from_the_leaving_atom": 116}], "other_changing_bonds": [{"atoms": "N5–H33", "length_ang": 1.278, "bond_order": 0.43}, {"atoms": "O12–H33", "length_ang": 1.236, "bond_order": 0.39}]}, {"point": "intermediate 5", "what": "an adduct", "molecules": "Si₃H₁₁N₂OF₂⁺ + H₂PO₄⁻ + 3 H₂O", "free_energy_at_25_C_kJ_per_mol": {"ωB97M-V": -7.4, "PBE0-D3(BJ)": -7.3, "r²SCAN-D4": -13.9, "LC-ωPBE-D3(BJ)": -14.9, "ωB97M-V in C-PCM": 1.7}, "energy_without_thermal_terms_by_ωB97M-V_kJ_per_mol": -83.7, "centre": "Si2", "centre's_charge": 1.93, "centre's_neighbours": [{"atoms": "Si2–N5", "group": "NH(Si)(Si), which leaves", "length_ang": 1.942, "bond_order": 0.48, "charge": -1.1, "hydrogen_bonds_accepted": 0}, {"atoms": "Si2–N1", "group": "NH₃", "length_ang": 1.915, "bond_order": 0.48, "charge": -0.77, "hydrogen_bonds_accepted": 0, "angle_from_the_leaving_atom": 173}, {"atoms": "Si2–F3", "group": "F", "length_ang": 1.636, "bond_order": 0.58, "charge": -0.57, "hydrogen_bonds_accepted": 0, "angle_from_the_leaving_atom": 89}, {"atoms": "Si2–F4", "group": "F", "length_ang": 1.631, "bond_order": 0.59, "charge": -0.58, "hydrogen_bonds_accepted": 0, "angle_from_the_leaving_atom": 88}, {"atoms": "Si2–O14", "group": "OH", "length_ang": 1.614, "bond_order": 0.83, "charge": -0.93, "hydrogen_bonds_accepted": 0, "angle_from_the_leaving_atom": 97}]}, {"point": "saddle 6", "what": "Between the two ends of its descents, Si2–N5 breaks.", "unstable_mode_per_cm": "86i", "that_mode_mostly_changes": ["Si2–N5"], "free_energy_at_25_C_kJ_per_mol": {"ωB97M-V": 18.9, "PBE0-D3(BJ)": 16.9, "r²SCAN-D4": 6.2, "LC-ωPBE-D3(BJ)": 20.5, "ωB97M-V in C-PCM": 19.3}, "energy_without_thermal_terms_by_ωB97M-V_kJ_per_mol": -49.8, "centre": "Si2", "centre's_charge": 2.01, "centre's_neighbours": [{"atoms": "Si2–N5", "group": "NH(Si)(Si), which leaves", "length_ang": 2.708, "bond_order": 0.12, "charge": -1.17, "hydrogen_bonds_accepted": 0}, {"atoms": "Si2–N1", "group": "NH₃", "length_ang": 1.818, "bond_order": 0.57, "charge": -0.81, "hydrogen_bonds_accepted": 0, "angle_from_the_leaving_atom": 174}, {"atoms": "Si2–F3", "group": "F", "length_ang": 1.589, "bond_order": 0.66, "charge": -0.55, "hydrogen_bonds_accepted": 0, "angle_from_the_leaving_atom": 78}, {"atoms": "Si2–F4", "group": "F", "length_ang": 1.596, "bond_order": 0.64, "charge": -0.55, "hydrogen_bonds_accepted": 0, "angle_from_the_leaving_atom": 77}, {"atoms": "Si2–O14", "group": "OH", "length_ang": 1.58, "bond_order": 0.89, "charge": -0.93, "hydrogen_bonds_accepted": 0, "angle_from_the_leaving_atom": 80}]}, {"point": "the products' complex", "molecules": "SiH₅NO₂F₂ + H₃PO₄ + Si₂H₇N + 2 H₂O", "free_energy_at_25_C_kJ_per_mol": {"ωB97M-V": -48.0, "PBE0-D3(BJ)": -48.1, "r²SCAN-D4": -54.8, "LC-ωPBE-D3(BJ)": -51.4, "ωB97M-V in C-PCM": -39.7}, "energy_without_thermal_terms_by_ωB97M-V_kJ_per_mol": -113.8, "centre": "Si2", "centre's_charge": 1.96, "centre's_neighbours": [{"atoms": "Si2–N5", "group": "NH(Si)(Si), which leaves", "length_ang": 4.218, "bond_order": 0, "charge": -1.15, "hydrogen_bonds_accepted": 1}, {"atoms": "Si2–N1", "group": "NH₃", "length_ang": 1.946, "bond_order": 0.44, "charge": -0.77, "hydrogen_bonds_accepted": 0}, {"atoms": "Si2–F3", "group": "F", "length_ang": 1.645, "bond_order": 0.57, "charge": -0.59, "hydrogen_bonds_accepted": 1}, {"atoms": "Si2–F4", "group": "F", "length_ang": 1.685, "bond_order": 0.54, "charge": -0.63, "hydrogen_bonds_accepted": 0}, {"atoms": "Si2–O8", "group": "OH", "length_ang": 1.655, "bond_order": 0.74, "charge": -0.92, "hydrogen_bonds_accepted": 0}, {"atoms": "Si2–O16", "group": "OH", "length_ang": 1.661, "bond_order": 0.7, "charge": -0.88, "hydrogen_bonds_accepted": 1}]}], "no_reactants'_complex": "By ωB97M-V at 25 °C, the lowest that was found lies above both the separate reactants and a saddle or held point that leads on from it, so it's left out, and the path starts from the separate reactants.", "another_path": {"mechanism": "associative: the centre takes a new group, and the bond breaks afterwards", "points": [{"point": "saddle 7", "what": "Between the two ends of its descents, Si2–O8 forms.", "unstable_mode_per_cm": "97i", "that_mode_mostly_changes": ["Si2–O8"], "free_energy_at_25_C_kJ_per_mol": {"ωB97M-V": 54.6, "PBE0-D3(BJ)": 52.3, "r²SCAN-D4": 50.0, "LC-ωPBE-D3(BJ)": 53.1, "ωB97M-V in C-PCM": 70.3}, "energy_without_thermal_terms_by_ωB97M-V_kJ_per_mol": -22.8, "centre": "Si2", "centre's_charge": 1.95, "centre's_neighbours": [{"atoms": "Si2–N5", "group": "N(Si)(Si), which leaves", "length_ang": 1.688, "bond_order": 0.82, "charge": -1.34, "hydrogen_bonds_accepted": 0}, {"atoms": "Si2–N1", "group": "NH₃", "length_ang": 1.797, "bond_order": 0.61, "charge": -0.81, "hydrogen_bonds_accepted": 0, "angle_from_the_leaving_atom": 118}, {"atoms": "Si2–F3", "group": "F", "length_ang": 1.632, "bond_order": 0.59, "charge": -0.59, "hydrogen_bonds_accepted": 0, "angle_from_the_leaving_atom": 103}, {"atoms": "Si2–F4", "group": "F", "length_ang": 1.597, "bond_order": 0.67, "charge": -0.55, "hydrogen_bonds_accepted": 0, "angle_from_the_leaving_atom": 120}, {"atoms": "Si2–O8", "group": "OH₂", "length_ang": 2.347, "bond_order": 0.19, "charge": -0.71, "hydrogen_bonds_accepted": 1, "angle_from_the_leaving_atom": 86}]}, {"point": "intermediate 6", "what": "an adduct", "molecules": "Si₃H₁₁N₂OF₂⁺ + H₂PO₄⁻ + 3 H₂O", "free_energy_at_25_C_kJ_per_mol": {"ωB97M-V": 5.6, "PBE0-D3(BJ)": 0.0, "r²SCAN-D4": -8.6, "LC-ωPBE-D3(BJ)": -0.7, "ωB97M-V in C-PCM": 12.4}, "energy_without_thermal_terms_by_ωB97M-V_kJ_per_mol": -68.1, "centre": "Si2", "centre's_charge": 1.91, "centre's_neighbours": [{"atoms": "Si2–N5", "group": "N(Si)(Si), which leaves", "length_ang": 1.721, "bond_order": 0.79, "charge": -1.32, "hydrogen_bonds_accepted": 0}, {"atoms": "Si2–N1", "group": "NH₃", "length_ang": 1.849, "bond_order": 0.55, "charge": -0.8, "hydrogen_bonds_accepted": 0, "angle_from_the_leaving_atom": 119}, {"atoms": "Si2–F3", "group": "F", "length_ang": 1.721, "bond_order": 0.47, "charge": -0.6, "hydrogen_bonds_accepted": 1, "angle_from_the_leaving_atom": 93}, {"atoms": "Si2–F4", "group": "F", "length_ang": 1.685, "bond_order": 0.51, "charge": -0.62, "hydrogen_bonds_accepted": 0, "angle_from_the_leaving_atom": 95}, {"atoms": "Si2–O8", "group": "OH₂", "length_ang": 1.701, "bond_order": 0.62, "charge": -0.74, "hydrogen_bonds_accepted": 0, "angle_from_the_leaving_atom": 124}]}, {"point": "saddle 8", "what": "Between the two ends of its descents, H26 moves from O8 to O16.", "unstable_mode_per_cm": "507i", "that_mode_mostly_changes": ["O16–H26", "O8–H26"], "free_energy_at_25_C_kJ_per_mol": {"ωB97M-V": 4.0, "PBE0-D3(BJ)": -2.3, "r²SCAN-D4": -11.3, "LC-ωPBE-D3(BJ)": -2.8, "ωB97M-V in C-PCM": 11.4}, "energy_without_thermal_terms_by_ωB97M-V_kJ_per_mol": -65.9, "note": "By ωB97M-V, with the thermal terms, it lies under a neighbouring minimum, and so is no barrier from that side.", "centre": "Si2", "centre's_charge": 1.91, "centre's_neighbours": [{"atoms": "Si2–N5", "group": "N(Si)(Si), which leaves", "length_ang": 1.725, "bond_order": 0.78, "charge": -1.32, "hydrogen_bonds_accepted": 0}, {"atoms": "Si2–N1", "group": "NH₃", "length_ang": 1.853, "bond_order": 0.54, "charge": -0.8, "hydrogen_bonds_accepted": 0, "angle_from_the_leaving_atom": 119}, {"atoms": "Si2–F3", "group": "F", "length_ang": 1.727, "bond_order": 0.46, "charge": -0.6, "hydrogen_bonds_accepted": 1, "angle_from_the_leaving_atom": 93}, {"atoms": "Si2–F4", "group": "F", "length_ang": 1.691, "bond_order": 0.51, "charge": -0.62, "hydrogen_bonds_accepted": 0, "angle_from_the_leaving_atom": 94}, {"atoms": "Si2–O8", "group": "OH₂", "length_ang": 1.687, "bond_order": 0.65, "charge": -0.77, "hydrogen_bonds_accepted": 0, "angle_from_the_leaving_atom": 124}], "other_changing_bonds": [{"atoms": "O8–H26", "length_ang": 1.174, "bond_order": 0.44}, {"atoms": "O16–H26", "length_ang": 1.239, "bond_order": 0.39}]}, "intermediate 4", "saddle 5", "intermediate 5", "saddle 6", "the products' complex"]}, "other_minima": [{"point": "intermediate 7", "what": "an adduct", "molecules": "Si₃H₁₃PN₂O₅F₂ + 3 H₂O", "free_energy_at_25_C_kJ_per_mol": {"ωB97M-V": -43.3, "PBE0-D3(BJ)": -37.5, "r²SCAN-D4": -45.0, "LC-ωPBE-D3(BJ)": -50.8, "ωB97M-V in C-PCM": -41.2}, "energy_without_thermal_terms_by_ωB97M-V_kJ_per_mol": -133.7, "centre": "Si2", "centre's_charge": 1.86, "centre's_neighbours": [{"atoms": "Si2–N5", "group": "NH(Si)(Si), which leaves", "length_ang": 1.976, "bond_order": 0.44, "charge": -1.08, "hydrogen_bonds_accepted": 0}, {"atoms": "Si2–N1", "group": "NH₃", "length_ang": 1.918, "bond_order": 0.48, "charge": -0.76, "hydrogen_bonds_accepted": 0, "angle_from_the_leaving_atom": 176}, {"atoms": "Si2–F3", "group": "F", "length_ang": 1.716, "bond_order": 0.49, "charge": -0.61, "hydrogen_bonds_accepted": 1, "angle_from_the_leaving_atom": 88}, {"atoms": "Si2–F4", "group": "F", "length_ang": 1.69, "bond_order": 0.52, "charge": -0.64, "hydrogen_bonds_accepted": 0, "angle_from_the_leaving_atom": 89}, {"atoms": "Si2–O13", "group": "O(P)", "length_ang": 1.758, "bond_order": 0.51, "charge": -0.97, "hydrogen_bonds_accepted": 0, "angle_from_the_leaving_atom": 87}, {"atoms": "Si2–O14", "group": "OH", "length_ang": 1.731, "bond_order": 0.58, "charge": -0.88, "hydrogen_bonds_accepted": 1, "angle_from_the_leaving_atom": 91}]}, {"point": "intermediate 8", "what": "an adduct", "molecules": "Si₃H₁₃PN₂O₅F₂ + 3 H₂O", "free_energy_at_25_C_kJ_per_mol": {"ωB97M-V": -32.2, "PBE0-D3(BJ)": -28.3, "r²SCAN-D4": -35.5, "LC-ωPBE-D3(BJ)": -42.6, "ωB97M-V in C-PCM": -19.4}, "energy_without_thermal_terms_by_ωB97M-V_kJ_per_mol": -113.8, "centre": "Si2", "centre's_charge": 1.87, "centre's_neighbours": [{"atoms": "Si2–N5", "group": "NH(Si)(Si), which leaves", "length_ang": 1.951, "bond_order": 0.47, "charge": -1.08, "hydrogen_bonds_accepted": 0}, {"atoms": "Si2–N1", "group": "NH₃", "length_ang": 1.927, "bond_order": 0.48, "charge": -0.75, "hydrogen_bonds_accepted": 0, "angle_from_the_leaving_atom": 178}, {"atoms": "Si2–F3", "group": "F", "length_ang": 1.68, "bond_order": 0.52, "charge": -0.61, "hydrogen_bonds_accepted": 0, "angle_from_the_leaving_atom": 90}, {"atoms": "Si2–F4", "group": "F", "length_ang": 1.689, "bond_order": 0.51, "charge": -0.62, "hydrogen_bonds_accepted": 0, "angle_from_the_leaving_atom": 90}, {"atoms": "Si2–O8", "group": "OH₂", "length_ang": 1.812, "bond_order": 0.47, "charge": -0.73, "hydrogen_bonds_accepted": 0, "angle_from_the_leaving_atom": 90}, {"atoms": "Si2–O13", "group": "O(P)", "length_ang": 1.724, "bond_order": 0.57, "charge": -1.0, "hydrogen_bonds_accepted": 0, "angle_from_the_leaving_atom": 91}], "imaginary_modes_counted_as_real_per_cm": ["62i"]}], "ways_into_side_wells": [{"from": "intermediate 3", "to": "intermediate 8", "point": "saddle 9", "what": "Between the two ends of its descents, H33 moves from O12 to N5.", "unstable_mode_per_cm": "820i", "that_mode_mostly_changes": ["N5–H33", "O12–H33"], "free_energy_at_25_C_kJ_per_mol": {"ωB97M-V": -6.7, "PBE0-D3(BJ)": -5.6, "r²SCAN-D4": -17.0, "LC-ωPBE-D3(BJ)": -16.6, "ωB97M-V in C-PCM": -3.6}, "energy_without_thermal_terms_by_ωB97M-V_kJ_per_mol": -80.0, "centre": "Si2", "centre's_charge": 1.85, "centre's_neighbours": [{"atoms": "Si2–N5", "group": "N(Si)(Si), which leaves", "length_ang": 1.884, "bond_order": 0.55, "charge": -1.23, "hydrogen_bonds_accepted": 1}, {"atoms": "Si2–N1", "group": "NH₃", "length_ang": 1.931, "bond_order": 0.48, "charge": -0.75, "hydrogen_bonds_accepted": 0, "angle_from_the_leaving_atom": 180}, {"atoms": "Si2–F3", "group": "F", "length_ang": 1.678, "bond_order": 0.53, "charge": -0.62, "hydrogen_bonds_accepted": 0, "angle_from_the_leaving_atom": 92}, {"atoms": "Si2–F4", "group": "F", "length_ang": 1.687, "bond_order": 0.52, "charge": -0.62, "hydrogen_bonds_accepted": 0, "angle_from_the_leaving_atom": 92}, {"atoms": "Si2–O13", "group": "O(P)", "length_ang": 1.759, "bond_order": 0.52, "charge": -0.99, "hydrogen_bonds_accepted": 0, "angle_from_the_leaving_atom": 92}, {"atoms": "Si2–O14", "group": "OH₂", "length_ang": 1.863, "bond_order": 0.41, "charge": -0.69, "hydrogen_bonds_accepted": 0, "angle_from_the_leaving_atom": 92}], "other_changing_bonds": [{"atoms": "N5–H33", "length_ang": 1.387, "bond_order": 0.34}, {"atoms": "O12–H33", "length_ang": 1.152, "bond_order": 0.48}]}], "net_reaction": {"about": "That bond's reaction with the neutral reagent, between separate molecules in the continuum with no explicit water, each at 1 mol/L but for water, which is pure. Against eight measured equilibria, ωB97M-V's net reactions are 28 kJ/mol (109%) too favourable for the four in which HF replaces a borate's OH, and 6 (47%) off on average for the rest.", "smiles": "N[Si](F)(F)N([SiH3])[SiH3] + O >> N[Si](O)(F)F + [SiH3]N[SiH3]", "free_energy_at_25_C_kJ_per_mol": {"ωB97M-V": -40.7, "PBE0-D3(BJ)": -38.1, "r²SCAN-D4": -44.2, "LC-ωPBE-D3(BJ)": -35.8, "CCSD(T)": -40.6, "ωB97M-V in C-PCM": -44.8}, "energy_without_thermal_terms_by_ωB97M-V_kJ_per_mol": -18.5}, "other_saddles_or_held_points": {"about": "These are the structures' own B3LYP-D4 energies, with no thermal terms, above the separate reactants. None is on the paths above.", "list": [{"between": ["intermediate 8", "intermediate 7"], "is_a_saddle": true, "energy_kJ_per_mol": -104.1, "changing_bonds_ang": ["O–H 1.23", "O–H 1.18"]}, {"between": ["intermediate 7", "an adduct"], "is_a_saddle": true, "energy_kJ_per_mol": -61.7, "changing_bonds_ang": ["N–H 1.39", "O–H 1.15"]}, {"between": ["intermediate 7", "intermediate 5"], "is_a_saddle": true, "energy_kJ_per_mol": -52.5, "changing_bonds_ang": ["Si–O 2.63"]}, {"between": ["intermediate 6", "intermediate 3"], "is_a_saddle": true, "energy_kJ_per_mol": -51.6, "changing_bonds_ang": ["Si–O 2.74"]}, {"between": ["intermediate 5", "an adduct"], "is_a_saddle": true, "energy_kJ_per_mol": -51.4, "changing_bonds_ang": ["Si–O 2.67"]}, {"between": ["intermediate 4", "an adduct"], "is_a_saddle": true, "energy_kJ_per_mol": -49.6, "changing_bonds_ang": ["Si–O 2.32"]}, {"between": ["intermediate 8", "an adduct"], "is_a_saddle": true, "energy_kJ_per_mol": -46.5, "changing_bonds_ang": ["O–H 1.22", "O–H 1.20"]}, {"between": ["the reactants' complex", "intermediate 4"], "is_a_saddle": false, "energy_kJ_per_mol": -36.1, "changing_bonds_ang": ["Si–O 3.37"]}]}, "starts_in_the_search": 9356, "doubts": ["Some of these results are doubtful; see the notes after them."], "series": ["Si–N(SiH₃)₂, with NH₂ or F on the centre, in which what changes is the number of F groups on the centre", "Si(NH₂)F₂–N(SiH₃)₂ with each etchant"], "structures_ang": {"the separate cluster": ["N 1.735 1.471 -0.707", "Si 0.326 1.342 0.193", "F 0.452 1.795 1.737", "F -0.692 2.445 -0.391", "N -0.315 -0.230 0.157", "Si -1.493 -0.810 1.329", "Si 0.149 -1.332 -1.137", "H 2.007 2.350 -1.144", "H 2.539 0.867 -0.544", "H -1.907 0.328 2.180", "H -2.674 -1.357 0.619", "H -0.908 -1.881 2.170", "H 1.595 -1.646 -1.083", "H -0.629 -2.575 -0.913", "H -0.184 -0.768 -2.466"], "saddle 1": ["N -2.253 -2.449 0.274", "Si -0.571 -2.171 0.286", "F -0.005 -3.687 0.542", "F 0.051 -1.970 -1.190", "N 0.228 -1.260 1.489", "Si -0.539 0.026 2.394", "Si 1.890 -1.633 1.904", "O -0.100 4.073 -0.631", "O -1.815 2.302 -1.450", "P -1.243 0.839 -1.513", "O 0.278 0.958 -1.891", "O -1.920 0.219 -2.777", "O -1.498 0.062 -0.267", "O -2.919 -2.135 -2.472", "O 4.298 1.173 -0.240", "O 1.755 2.066 -0.061", "H -2.754 -2.359 -1.517", "H -2.867 -1.677 0.524", "H -2.004 -0.143 2.456", "H -0.186 1.380 1.903", "H 0.002 -0.070 3.777", "H 2.598 -2.139 0.706", "H 2.535 -0.381 2.370", "H 1.986 -2.643 2.986", "H 0.151 4.694 -1.333", "H 0.704 3.534 -0.460", "H -1.163 3.018 -1.134", "H 0.873 1.341 -1.164", "H -2.566 -3.314 0.716", "H -3.884 -2.130 -2.573", "H -2.325 -0.716 -2.658", "H 4.284 0.203 -0.261", "H 4.836 1.392 0.537", "H 2.703 1.769 -0.101", "H 1.440 1.828 0.826"], "intermediate 1": ["N -0.269 2.192 0.054", "Si -0.272 0.671 0.944", "F 1.143 1.195 1.798", "F -1.613 0.131 -0.009", "N -1.113 0.329 2.426", "Si -2.705 -0.393 2.364", "Si -0.337 0.696 3.950", "O 0.036 0.688 -3.815", "O 2.227 -2.404 -0.405", "P 2.147 -0.920 0.045", "O 2.821 -1.006 1.478", "O 2.825 0.052 -0.863", "O 0.635 -0.587 0.229", "O 0.843 -2.962 -2.453", "O -1.253 -1.219 -2.349", "O 1.349 1.885 -1.946", "H 0.061 -2.351 -2.433", "H -1.168 2.464 -0.344", "H -3.713 0.485 1.722", "H -2.710 -1.711 1.683", "H -3.148 -0.621 3.762", "H -0.002 2.134 4.089", "H 0.885 -0.110 4.188", "H -1.298 0.364 5.032", "H -0.504 0.003 -3.347", "H -0.602 1.264 -4.263", "H 1.690 -2.637 -1.263", "H 2.669 -0.197 2.004", "H 0.120 2.988 0.561", "H 1.313 -2.755 -3.276", "H 0.653 2.046 -1.132", "H -1.416 -0.799 -1.476", "H -2.115 -1.541 -2.655", "H 1.995 1.185 -1.594", "H 0.825 1.443 -2.706"], "saddle 2": ["N -0.273 2.181 0.040", "Si -0.270 0.662 0.943", "F 1.138 1.202 1.794", "F -1.605 0.110 -0.009", "N -1.115 0.332 2.425", "Si -2.728 -0.342 2.362", "Si -0.323 0.660 3.950", "O 0.023 0.683 -3.821", "O 2.247 -2.396 -0.404", "P 2.161 -0.913 0.049", "O 2.836 -1.001 1.481", "O 2.832 0.066 -0.856", "O 0.647 -0.591 0.235", "O 0.861 -2.962 -2.448", "O -1.249 -1.237 -2.351", "O 1.332 1.894 -1.941", "H 0.075 -2.358 -2.428", "H -1.177 2.444 -0.356", "H -3.701 0.556 1.694", "H -2.770 -1.672 1.705", "H -3.190 -0.529 3.760", "H 0.019 2.093 4.124", "H 0.899 -0.156 4.152", "H -1.273 0.301 5.033", "H -0.511 -0.006 -3.353", "H -0.622 1.254 -4.267", "H 1.709 -2.630 -1.261", "H 2.699 -0.188 2.005", "H 0.103 2.981 0.550", "H 1.328 -2.752 -3.272", "H 0.621 2.046 -1.109", "H -1.412 -0.817 -1.478", "H -2.109 -1.567 -2.653", "H 1.985 1.204 -1.594", "H 0.815 1.447 -2.699"], "intermediate 2": ["N 0.176 1.917 -0.574", "Si -0.493 0.525 0.461", "F -1.612 0.269 -0.809", "F 0.759 0.900 1.574", "N -1.735 0.786 1.625", "Si -1.321 1.349 3.236", "Si -3.406 0.480 1.178", "O 2.233 -0.893 3.088", "O 1.061 -2.868 -1.210", "P 1.397 -1.873 -0.161", "O 1.859 -2.572 1.157", "O 2.567 -0.892 -0.527", "O 0.150 -0.991 0.179", "O 0.518 -0.325 -4.348", "O -1.057 -1.803 -2.691", "O 2.012 0.765 -2.433", "H -0.352 -2.279 -2.195", "H -0.561 2.401 -1.100", "H -0.516 0.360 3.991", "H -0.597 2.641 3.202", "H -2.590 1.561 3.972", "H -4.223 0.619 2.407", "H -3.599 -0.895 0.662", "H -3.916 1.455 0.184", "H 1.723 -0.143 2.723", "H 1.767 -1.144 3.901", "H 0.991 -0.934 -4.936", "H 2.024 -1.952 1.952", "H 0.680 2.620 -0.022", "H 1.511 0.361 -3.200", "H 0.856 1.564 -1.290", "H -1.362 -1.124 -2.061", "H -0.086 -0.900 -3.807", "H 2.736 1.287 -2.811", "H 2.406 -0.275 -1.319"], "saddle 3": ["N 0.099 -0.258 -2.268", "Si -1.062 -0.301 -0.815", "F -1.051 -1.921 -0.495", "F -2.408 -0.577 -1.800", "N -1.599 1.334 -0.502", "Si -3.096 1.884 -1.217", "Si -0.645 2.386 0.518", "O 2.813 -0.910 -1.406", "O 1.766 -2.069 0.706", "P 0.964 -0.926 1.435", "O 2.001 0.065 2.084", "O 0.074 -1.494 2.481", "O 0.245 -0.088 0.343", "O 3.436 1.258 0.197", "O -2.524 -0.786 1.554", "O -0.884 -4.092 2.306", "H 0.130 0.675 -2.695", "H 1.078 -0.501 -2.019", "H -3.320 3.283 -0.773", "H -4.273 1.099 -0.773", "H -3.059 1.902 -2.701", "H -1.281 3.728 0.475", "H 0.744 2.562 0.030", "H -0.617 1.973 1.941", "H 3.185 -0.107 -0.970", "H 3.524 -1.288 -1.945", "H 2.237 -1.752 -0.127", "H 2.585 0.549 1.426", "H -0.196 -0.902 -3.011", "H 2.995 2.080 -0.076", "H 4.351 1.510 0.401", "H -1.711 -1.047 2.034", "H -2.750 0.084 1.914", "H -1.220 -4.176 1.401", "H -0.531 -3.175 2.350"], "intermediate 3": ["N -1.400 1.992 1.900", "Si -1.161 0.932 0.293", "F -2.840 0.972 0.030", "F -1.024 2.368 -0.589", "N -1.305 -0.634 1.178", "Si -2.824 -1.464 1.155", "Si 0.033 -1.237 2.096", "O -0.923 0.059 -1.354", "O 3.033 0.596 0.319", "P 1.916 1.702 0.513", "O 1.920 2.600 -0.791", "O 2.223 2.536 1.697", "O 0.591 0.914 0.562", "O 0.099 -2.416 -1.470", "O 1.085 1.058 -2.798", "O 2.468 -1.019 -1.720", "H -0.168 -2.882 -2.279", "H -1.273 2.995 1.729", "H -3.328 -1.719 -0.219", "H -3.903 -0.777 1.916", "H -2.647 -2.798 1.790", "H 0.567 -0.244 3.065", "H -0.443 -2.391 2.906", "H 1.166 -1.742 1.280", "H -0.283 0.504 -1.976", "H -0.627 -0.891 -1.303", "H 1.703 -1.629 -1.589", "H 1.614 2.127 -1.617", "H -0.742 1.734 2.641", "H -0.012 -3.063 -0.755", "H -2.341 1.874 2.287", "H 1.098 1.267 -3.744", "H 1.693 0.291 -2.655", "H 2.846 -0.058 -0.420", "H 3.189 -1.557 -2.082"], "saddle 4": ["N -1.740 1.891 -0.782", "Si -0.905 0.969 0.679", "F -0.140 2.413 1.046", "F -1.403 -0.460 -0.075", "N -2.255 1.113 1.809", "Si -3.377 -0.204 1.951", "Si -2.383 2.538 2.792", "O 0.266 0.047 1.544", "O 1.306 -1.019 -2.595", "P 1.674 -0.163 -1.334", "O 1.744 -1.169 -0.118", "O 3.099 0.383 -1.629", "O 0.719 0.942 -1.026", "O -1.139 -1.879 -2.426", "O 3.802 -3.090 -0.200", "O 4.952 -1.339 -1.923", "H -1.409 -1.391 -1.622", "H -1.958 2.864 -0.547", "H -4.332 0.096 3.047", "H -4.168 -0.412 0.710", "H -2.704 -1.488 2.277", "H -3.616 2.445 3.612", "H -2.480 3.773 1.970", "H -1.235 2.703 3.721", "H 0.818 0.586 2.129", "H 4.634 -2.064 -1.322", "H 0.356 -1.387 -2.586", "H 1.199 -0.790 0.669", "H -1.128 1.905 -1.603", "H -1.709 -1.542 -3.134", "H -2.619 1.445 -1.063", "H 4.261 -3.192 0.647", "H 3.049 -2.490 -0.016", "H 4.968 -1.726 -2.813", "H 3.852 -0.309 -1.790"], "intermediate 4": ["N -1.516 1.565 -0.975", "Si -1.159 1.249 0.820", "F -0.992 2.931 1.023", "F -1.252 -0.425 0.431", "N -2.475 1.138 1.936", "Si -3.287 -0.399 2.171", "Si -2.982 2.575 2.805", "O 0.464 1.007 1.183", "O 1.290 -1.372 -2.631", "P 1.810 -0.056 -1.950", "O 1.954 -0.404 -0.412", "O 3.248 0.133 -2.521", "O 0.967 1.147 -2.180", "O 4.882 -1.800 -2.129", "O -0.985 -2.162 -1.675", "O 3.699 -2.525 0.209", "H 4.774 -2.511 -2.780", "H -1.839 2.520 -1.163", "H -4.381 -0.180 3.147", "H -3.900 -0.907 0.920", "H -2.389 -1.438 2.729", "H -4.065 2.174 3.735", "H -3.527 3.620 1.906", "H -1.887 3.156 3.619", "H 0.943 1.809 1.445", "H 4.233 -2.350 0.999", "H 0.401 -1.715 -2.269", "H 1.391 0.141 0.229", "H -0.631 1.423 -1.523", "H 4.537 -2.168 -1.273", "H -2.208 0.917 -1.367", "H -1.129 -1.592 -0.891", "H -0.954 -3.068 -1.330", "H 3.057 -1.787 0.163", "H 3.906 -0.650 -2.401"], "saddle 5": ["N -1.428 -1.483 0.984", "Si -0.155 -2.172 -0.347", "F 0.841 -2.918 -1.478", "F -0.442 -3.618 0.353", "N 1.200 -1.176 0.319", "Si 1.693 -1.461 2.032", "Si 2.663 -1.059 -0.756", "O -0.073 -0.639 -3.780", "O -1.757 1.192 -1.187", "P -0.286 1.801 -1.061", "O 0.506 1.604 -2.309", "O 0.356 1.190 0.209", "O -0.545 3.324 -0.804", "O -1.108 -1.435 -1.469", "O -0.814 1.785 2.654", "O -1.854 3.918 1.343", "H -2.369 -1.789 0.714", "H -1.468 -0.459 1.034", "H 2.931 -0.688 2.253", "H 0.605 -0.992 2.912", "H 1.933 -2.907 2.218", "H 3.417 0.100 -0.231", "H 3.474 -2.285 -0.604", "H 2.258 -0.806 -2.144", "H -1.060 3.576 0.042", "H 0.152 0.221 -3.343", "H -1.726 0.208 -1.305", "H -1.543 4.744 1.745", "H -1.294 -1.821 1.942", "H -0.744 -1.328 -2.394", "H -0.745 -0.421 -4.443", "H -1.449 1.084 2.868", "H 0.762 0.024 0.266", "H -0.382 1.493 1.819", "H -1.549 3.194 1.949"], "intermediate 5": ["N 4.187 1.336 0.109", "Si 2.389 0.909 -0.396", "F 2.852 -0.658 -0.483", "F 2.616 1.807 -1.739", "N 0.657 0.393 -1.107", "Si 0.710 -0.942 -2.345", "Si -0.343 1.802 -1.682", "O 1.238 -2.334 1.546", "O -1.339 -0.301 3.275", "P -1.423 0.338 1.802", "O -0.648 1.623 1.720", "O -0.947 -0.765 0.881", "O -2.944 0.688 1.560", "O 1.842 1.542 0.984", "O -4.502 -1.368 1.132", "O -2.611 -2.309 -0.589", "H 4.316 2.345 0.248", "H 4.454 0.886 0.992", "H 0.845 -2.223 -1.632", "H 1.835 -0.669 -3.257", "H -0.578 -0.880 -3.070", "H -1.754 1.446 -1.443", "H 0.058 3.011 -0.944", "H -0.070 1.939 -3.127", "H -3.570 -0.100 1.432", "H 0.460 -1.774 1.323", "H -1.590 0.311 3.988", "H -1.963 -1.739 -0.102", "H 4.879 1.046 -0.591", "H 0.873 1.564 1.261", "H 1.917 -2.061 0.911", "H -3.951 -1.795 0.426", "H 0.118 -0.039 -0.312", "H -5.331 -1.114 0.698", "H -2.680 -1.914 -1.471"], "saddle 6": ["N -1.119 -0.899 -2.734", "Si 0.183 -0.089 -1.759", "F 1.095 0.508 -2.915", "F 0.826 -1.409 -1.134", "N 2.288 0.870 -0.350", "Si 2.607 2.487 -0.930", "Si 3.546 -0.346 -0.309", "O -1.682 1.608 2.541", "O -2.519 -1.799 1.749", "P -3.073 -1.137 0.419", "O -2.709 0.335 0.361", "O -2.675 -1.944 -0.785", "O -4.655 -1.162 0.657", "O -0.568 0.952 -0.838", "O 0.081 -1.985 1.797", "O 0.814 0.593 2.215", "H -0.771 -1.640 -3.357", "H -1.813 -1.346 -2.060", "H 3.238 3.335 0.115", "H 1.358 3.147 -1.370", "H 3.545 2.367 -2.072", "H 4.844 0.221 0.146", "H 3.142 -1.419 0.625", "H 3.752 -0.895 -1.671", "H -5.049 -2.051 0.648", "H -2.132 1.172 1.775", "H -1.508 -1.897 1.764", "H -0.062 1.035 2.369", "H -1.648 -0.241 -3.322", "H -1.454 0.721 -0.364", "H -1.763 2.559 2.374", "H 0.402 -1.059 1.959", "H 1.741 0.864 0.527", "H 0.405 -2.208 0.911", "H 1.331 0.749 3.019"], "the products' complex": ["N -0.166 2.896 -0.095", "Si 1.655 2.226 -0.243", "F 1.463 1.644 1.284", "F 3.225 1.619 -0.312", "N -0.360 -0.604 2.150", "Si -2.092 -0.305 2.175", "Si 0.459 -1.595 3.348", "O 2.120 3.804 -0.422", "O -1.777 -2.623 -1.390", "P -0.571 -1.762 -1.424", "O 0.378 -2.177 -2.606", "O -0.987 -0.254 -1.594", "O 0.360 -1.842 -0.159", "O -4.309 -1.596 -0.961", "O 2.571 -0.686 -2.721", "O 1.117 1.281 -1.498", "H -0.272 3.552 0.685", "H -0.456 3.399 -0.940", "H -2.399 0.654 1.090", "H -2.779 -1.596 1.949", "H -2.546 0.259 3.472", "H 1.806 -1.939 2.839", "H -0.358 -2.817 3.529", "H 0.594 -0.900 4.653", "H 0.031 -1.379 0.685", "H -0.216 0.398 -1.558", "H 0.171 0.252 1.940", "H 3.074 3.942 -0.522", "H -4.711 -1.522 -1.839", "H 1.771 0.669 -1.913", "H -0.855 2.151 0.052", "H 2.912 -0.494 -3.610", "H 3.323 -1.055 -2.230", "H -3.406 -1.950 -1.131", "H 1.231 -1.650 -2.680"], "saddle 7": ["N 0.980 1.081 0.158", "Si 0.436 0.868 1.857", "F 0.889 2.358 2.345", "F 1.424 0.015 2.777", "N -1.224 0.858 2.164", "Si -2.153 2.298 1.741", "Si -2.107 -0.420 2.988", "O 0.112 -1.298 1.012", "O -2.598 -0.664 -3.102", "P -1.459 -0.753 -2.147", "O -2.039 -1.265 -0.738", "O -0.482 -1.921 -2.648", "O -0.635 0.497 -1.896", "O 1.614 -2.177 -0.981", "O 1.633 1.034 -3.301", "O 3.141 -0.033 -1.337", "H 1.168 2.074 -0.031", "H 1.864 0.589 -0.095", "H -2.226 3.254 2.870", "H -3.520 1.846 1.392", "H -1.503 2.942 0.578", "H -1.138 -1.304 3.672", "H -2.930 -1.207 2.044", "H -3.002 0.224 3.979", "H 0.164 -1.969 1.713", "H 0.733 -1.645 0.303", "H 0.273 0.775 -0.586", "H -1.352 -1.313 -0.031", "H 0.329 -2.040 -2.081", "H 2.058 -3.034 -0.894", "H 2.319 -1.494 -1.140", "H 1.627 0.564 -4.148", "H 0.762 0.819 -2.877", "H 4.102 0.064 -1.410", "H 2.740 0.378 -2.149"], "intermediate 6": ["N 1.070 1.281 -1.331", "Si -0.281 0.022 -1.245", "F -1.094 1.119 -0.199", "F 0.703 -1.033 -2.117", "N -1.539 0.054 -2.420", "Si -1.422 -0.998 -3.822", "Si -2.911 1.129 -2.206", "O -0.235 -1.076 0.053", "O 0.063 2.345 1.987", "P 1.399 1.546 2.385", "O 2.106 2.593 3.369", "O 2.226 1.290 1.160", "O 1.048 0.356 3.242", "O 1.442 -2.836 0.419", "O 2.371 -1.967 2.750", "O -1.176 -0.832 2.359", "H 0.711 2.229 -1.493", "H 1.763 1.083 -2.060", "H -2.673 -0.842 -4.601", "H -0.288 -0.635 -4.705", "H -1.300 -2.423 -3.435", "H -2.488 2.545 -2.092", "H -3.765 1.005 -3.411", "H -3.733 0.770 -1.026", "H 0.482 -1.877 0.146", "H -0.692 -0.916 0.984", "H -0.431 1.941 1.241", "H 2.478 3.372 2.921", "H 1.582 1.321 -0.405", "H 1.032 -3.709 0.524", "H 1.802 -2.584 1.322", "H 2.194 -2.549 3.504", "H 1.897 -1.120 2.956", "H -1.928 -0.225 2.439", "H -0.411 -0.376 2.805"], "saddle 8": ["N 1.086 1.257 -1.328", "Si -0.278 0.007 -1.237", "F -1.082 1.132 -0.203", "F 0.694 -1.048 -2.132", "N -1.539 0.058 -2.412", "Si -1.445 -1.004 -3.806", "Si -2.888 1.160 -2.203", "O -0.247 -1.070 0.062", "O 0.030 2.368 1.975", "P 1.364 1.577 2.391", "O 2.034 2.604 3.418", "O 2.226 1.350 1.185", "O 0.999 0.365 3.215", "O 1.458 -2.925 0.397", "O 2.393 -1.947 2.731", "O -1.106 -0.849 2.301", "H 0.734 2.202 -1.521", "H 1.788 1.038 -2.041", "H -2.706 -0.851 -4.570", "H -0.323 -0.653 -4.710", "H -1.325 -2.428 -3.413", "H -2.440 2.569 -2.097", "H -3.744 1.049 -3.408", "H -3.720 0.824 -1.023", "H 0.416 -1.857 0.101", "H -0.721 -0.924 1.126", "H -0.443 1.967 1.213", "H 2.415 3.396 3.002", "H 1.585 1.321 -0.398", "H 1.050 -3.793 0.541", "H 1.812 -2.642 1.285", "H 2.249 -2.513 3.504", "H 1.904 -1.109 2.931", "H -1.883 -0.269 2.359", "H -0.346 -0.363 2.762"], "intermediate 7": ["N 0.043 -2.431 0.136", "Si -1.023 -0.841 0.024", "F -1.375 -1.249 -1.606", "F -2.381 -1.718 0.516", "N -2.167 0.754 -0.207", "Si -1.575 1.952 -1.440", "Si -2.588 1.541 1.375", "O 3.119 -1.268 2.405", "O 2.326 1.506 0.075", "P 1.842 0.234 -0.706", "O 2.124 0.624 -2.201", "O 2.524 -1.026 -0.272", "O 0.307 0.150 -0.558", "O -0.641 -0.385 1.649", "O 0.505 -0.852 -3.631", "O 1.538 1.016 2.488", "H -0.183 -3.104 -0.602", "H -0.087 -2.913 1.030", "H -0.539 2.789 -0.811", "H -1.127 1.279 -2.666", "H -2.756 2.794 -1.748", "H -3.148 0.552 2.310", "H -1.413 2.266 1.884", "H -3.643 2.528 1.032", "H 4.075 -1.172 2.533", "H -0.222 -0.991 -2.987", "H 2.065 1.431 1.064", "H 0.690 0.559 2.249", "H 1.050 -2.211 0.053", "H -1.068 -0.924 2.329", "H 2.984 -1.232 1.427", "H 0.096 -0.394 -4.381", "H -3.051 0.378 -0.581", "H 1.545 0.092 -2.843", "H 2.154 0.266 2.660"], "intermediate 8": ["N 0.215 -1.493 -2.625", "Si 0.356 -0.037 -1.372", "F 0.327 1.043 -2.658", "F 2.038 -0.159 -1.466", "N 0.548 1.451 -0.126", "Si 2.199 1.608 0.608", "Si -0.111 3.023 -0.748", "O 0.449 -1.194 0.020", "O -3.120 0.535 0.488", "P -2.559 -0.646 -0.434", "O -1.963 -1.739 0.456", "O -3.656 -1.052 -1.358", "O -1.361 0.009 -1.225", "O -1.453 -1.337 3.102", "O 2.343 -2.927 0.343", "O -1.146 1.178 2.185", "H -0.462 -1.277 -3.364", "H -1.680 -1.570 2.167", "H 2.055 2.621 1.680", "H 2.608 0.321 1.193", "H 3.135 2.111 -0.414", "H 0.889 3.614 -1.658", "H -0.263 3.885 0.446", "H -1.418 2.816 -1.388", "H -0.461 -1.578 0.304", "H -0.064 1.234 0.692", "H -2.448 0.869 1.146", "H -0.099 -2.368 -2.192", "H 1.106 -1.698 -3.088", "H -0.649 -1.840 3.301", "H 1.206 -1.858 0.122", "H 3.086 -2.545 0.838", "H 2.728 -3.212 -0.502", "H -1.213 1.890 2.838", "H -1.159 0.321 2.687"], "saddle 9": ["N 1.424 -0.702 -1.580", "Si 0.979 0.580 -0.207", "F 2.180 -0.122 0.731", "F 2.031 1.669 -0.950", "N 0.540 1.818 1.143", "Si -0.939 2.773 0.942", "Si 1.865 2.780 1.817", "O -2.221 -0.267 -2.036", "O -2.183 -1.174 1.835", "P -0.588 -1.096 1.752", "O 0.026 -2.431 2.006", "O -0.219 0.028 2.750", "O -0.269 -0.535 0.336", "O -0.352 1.251 -1.325", "O -1.624 -2.850 -1.599", "O 0.822 -3.350 -0.433", "H 0.839 -0.634 -2.418", "H 1.327 -1.670 -1.230", "H -2.112 1.889 0.793", "H -0.853 3.738 -0.176", "H -1.094 3.557 2.196", "H 1.565 3.037 3.247", "H 3.163 2.090 1.716", "H 1.944 4.092 1.124", "H -2.424 -0.178 -2.980", "H -1.971 -1.224 -1.900", "H -2.563 -1.978 1.440", "H 0.609 -3.135 0.510", "H 2.392 -0.587 -1.891", "H -0.065 1.812 -2.064", "H -1.132 0.624 -1.638", "H -1.728 -3.417 -2.378", "H 0.161 0.923 2.132", "H -0.734 -3.073 -1.231", "H 1.205 -4.240 -0.433"]}, "notes_on_the_results": {"doubts": ["A side branch leads to intermediate 7 and intermediate 8, with another of the molecules bound to the centre. By our calculation of a like case, in which that molecule is the etchant, breaking the named bond from there, or one like it, is easier than returning to the path. That rival reaction may well be the main one, and the barrier leaves its branch out."]}, "run_times": ["search by a learned potential (OrbMol-v2) plus a model of solvation (35 atoms): 1,063 s on 32 vCPUs (Intel Xeon).", "convergence of saddles, with the descents to their ends, by B3LYP-D4 in C-PCM water, in PySCF, 18 runs (35 atoms): 453 to 1,846 s each on 16 vCPUs (AMD EPYC, Intel Xeon).", "relaxation of the lowest candidates by B3LYP-D4 in C-PCM water, in PySCF, 12 runs (35 atoms): 99 to 1,461 s each on 16 vCPUs (AMD EPYC, Intel Xeon).", "vibrations by B3LYP-D4 in C-PCM water, in PySCF, 19 runs (35 atoms): 1,083 to 2,485 s each on 32 vCPUs (AMD EPYC, Intel Xeon).", "def2-TZVPD single points in PySCF, in four functionals in SMD water, and in ωB97M-V also in C-PCM and a vacuum, 26 runs (35 atoms): 986 to 1,595 s each on 8 vCPUs (AMD EPYC, Intel Xeon).", "search by a learned potential (OrbMol-v2) plus a model of solvation, 3 runs (15 to 20 atoms): 185 to 636 s each on 16 vCPUs (AMD EPYC, Intel Xeon).", "relaxation of the lowest candidates by B3LYP-D4 in C-PCM water, in PySCF, 4 runs (3 to 15 atoms): 17 to 172 s each on 4 vCPUs (AMD EPYC).", "vibrations by B3LYP-D4 in C-PCM water, in PySCF, 3 runs (15 to 20 atoms): 190 to 352 s each on 16 vCPUs (AMD EPYC, Intel Xeon).", "relaxation of the lowest candidates by B3LYP-D4 in C-PCM water, in PySCF, 2 runs (20 atoms): 146 to 182 s each on 8 vCPUs (AMD EPYC).", "def2-TZVPD single points in PySCF, in four functionals in SMD water, and in ωB97M-V also in C-PCM and a vacuum, 6 runs (3 to 20 atoms): 18 to 464 s each on 4 vCPUs (AMD EPYC, Intel Xeon).", "search by a learned potential (OrbMol-v2) plus a model of solvation, 3 runs (3 to 10 atoms): 10 to 170 s each on 4 vCPUs (AMD EPYC).", "vibrations by B3LYP-D4 in C-PCM water, in PySCF, 3 runs (3 to 10 atoms): 7 to 86 s each on 4 vCPUs (AMD EPYC)."]}